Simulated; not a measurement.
{"formula": "Sr4Ti5Si4O22", "space_group": "C2/m", "property": "electric field gradients and quadrupole couplings", "method": {"name": "r²SCAN", "program": "dft", "known_error": "In our tests on 74 crystals, 83 quadrupole couplings of various elements lay typically 10% from the measured ones, and within 25% four times in five, though small ones can be far off."}, "notes": ["The gradients are for atoms at rest. Vzz is the tensor's principal value of largest size. A coupling is the size of eQVzz/h, for the isotope's tabulated quadrupole moment Q (Stone, IAEA, INDC(NDS)-0833, 2021). A site's number counts its element's sites in the structure's order.", "The remaining notes are on the crystal's structure and ground state.", "The gap in r²SCAN is typically 20 to 30% too narrow, by our tests."], "caution": "Some of these results are doubtful; see the notes after them.", "structure": {"cell": {"a": 13.962, "b": 5.631, "c": 11.887, "beta": 114.35}, "sites": [["Sr", "4i", 0.265, 0, 0.233], ["Sr", "4i", 0.4538, 0, 0.7604], ["Ti", "2a", 0, 0, 0], ["Ti", "4h", 0, 0.2574, 0.5], ["Ti", "4i", 0.2265, 0, 0.4995], ["Si", "4i", 0.0943, 0, 0.7701], ["Si", "4i", 0.3427, 0, 0.9534], ["O", "4i", 0.0302, 0, 0.8563], ["O", "4i", 0.0951, 0, 0.5004], ["O", "4i", 0.2215, 0, 0.8449], ["O", "4i", 0.3534, 0, 0.0905], ["O", "4i", 0.4075, 0, 0.5006], ["O", "8j", 0.0635, 0.2348, 0.6819], ["O", "8j", 0.1055, 0.2604, 0.0814], ["O", "8j", 0.2083, 0.2499, 0.3819]], "relaxed_in": "r²SCAN", "starting_structure": "a measured one from the Crystallography Open Database"}, "values": {"sites": {"Sr1": {"Vzz_1e21_V_per_m2": -5.78, "asymmetry": 0.35, "isotope": "87Sr", "quadrupole_coupling_size_MHz": 42.6, "highest_NQR_line_MHz": 7.03}, "Sr2": {"Vzz_1e21_V_per_m2": -5.74, "asymmetry": 0.23, "isotope": "87Sr", "quadrupole_coupling_size_MHz": 42.3, "highest_NQR_line_MHz": 7.02}, "Ti1": {"Vzz_1e21_V_per_m2": -4.44, "asymmetry": 0.76, "Vzz_axis": "towards a neighbouring O", "isotope": "49Ti", "quadrupole_coupling_size_MHz": 26.5, "highest_NQR_line_MHz": 5.33}, "Ti2": {"Vzz_1e21_V_per_m2": 2.5, "asymmetry": 0.23, "Vzz_axis": "towards a neighbouring O", "isotope": "49Ti", "quadrupole_coupling_size_MHz": 14.9, "highest_NQR_line_MHz": 3.18}, "Ti3": {"Vzz_1e21_V_per_m2": 7.49, "asymmetry": 0.2, "Vzz_axis": "along a (towards a neighbouring O)", "isotope": "49Ti", "quadrupole_coupling_size_MHz": 44.7, "highest_NQR_line_MHz": 9.54}, "Si1": {"Vzz_1e21_V_per_m2": -1.1, "asymmetry": 0.83}, "Si2": {"Vzz_1e21_V_per_m2": -3.86, "asymmetry": 0.56}, "O1": {"Vzz_1e21_V_per_m2": 5.51, "asymmetry": 0.01, "isotope": "17O", "quadrupole_coupling_size_MHz": 3.41, "highest_NQR_line_MHz": 1.02}, "O2": {"Vzz_1e21_V_per_m2": -2.96, "asymmetry": 1.0, "isotope": "17O", "quadrupole_coupling_size_MHz": 1.83, "highest_NQR_line_MHz": 0.484}, "O3": {"Vzz_1e21_V_per_m2": 9.0, "asymmetry": 0.03, "isotope": "17O", "quadrupole_coupling_size_MHz": 5.57, "highest_NQR_line_MHz": 1.67}, "O4": {"Vzz_1e21_V_per_m2": 3.9, "asymmetry": 0.56, "isotope": "17O", "quadrupole_coupling_size_MHz": 2.41, "highest_NQR_line_MHz": 0.687}, "O5": {"Vzz_1e21_V_per_m2": 1.71, "asymmetry": 0.73, "isotope": "17O", "quadrupole_coupling_size_MHz": 1.06, "highest_NQR_line_MHz": 0.292}, "O6": {"Vzz_1e21_V_per_m2": 5.15, "asymmetry": 0.13, "isotope": "17O", "quadrupole_coupling_size_MHz": 3.19, "highest_NQR_line_MHz": 0.953}, "O7": {"Vzz_1e21_V_per_m2": 5.89, "asymmetry": 0.1, "isotope": "17O", "quadrupole_coupling_size_MHz": 3.64, "highest_NQR_line_MHz": 1.09}, "O8": {"Vzz_1e21_V_per_m2": -1.58, "asymmetry": 0.83, "isotope": "17O", "quadrupole_coupling_size_MHz": 0.98, "highest_NQR_line_MHz": 0.266}}}, "ground_state": {"method": "r²SCAN", "program": "dft", "energy_above_hull_meV_per_atom": 0, "magnetic_order": "none"}, "notes_on_the_results": {"notes": ["Where the asymmetry is near 1, Vzz's sign and axis say little."]}, "run_times": {"this_property": ["r²SCAN single point with electric field gradients (35 atoms, 98 k-points): 19 s on 16 vCPUs (AMD EPYC)."]}}